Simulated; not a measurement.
{"formula": "Na2Sb2(C2O4)F6", "space_group": "C2/c", "property": "spin–orbit splittings at the band edges", "method": {"name": "r²SCAN with spin–orbit coupling", "program": "dft", "known_error": "In our tests on 11 semiconductors with no atom heavier than tellurium, r²SCAN's split-off energies were typically 5% under the measured ones (in Carrier and Wei, arXiv:cond-mat/0403409), while its gaps are usually too narrow, and its spin splittings have had only one test against measurement (Sakano et al., arXiv:1205.3005)."}, "notes": ["The bands, and so the gap, were made self-consistent with spin–orbit coupling, with no atom moved.", "The crystal has an inversion, which with time reversal keeps every level twofold, so no band's spins are split.", "Coordinates of k are in the reciprocal axes of the conventional cell.", "The remaining notes are on the crystal's structure and ground state.", "The gap in r²SCAN is typically 20 to 30% too narrow, by our tests."], "structure": {"cell": {"a": 17.191, "b": 6.349, "c": 8.217, "beta": 97.93}, "sites": [["Na", "8f", 0.2094, 0.1151, 0.3225], ["Sb", "8f", 0.1055, 0.3772, 0.8901], ["C", "8f", 0.0322, 0.0729, 0.4719], ["O", "8f", 0.0288, 0.2641, 0.5045], ["O", "8f", 0.0833, 0.0131, 0.897], ["F", "8f", 0.1335, 0.3079, 0.1223], ["F", "8f", 0.1925, 0.411, 0.4564], ["F", "8f", 0.1966, 0.2338, 0.8116]], "relaxed_in": "r²SCAN", "starting_structure": "a measured one from the Crystallography Open Database"}, "values": {"r²SCAN_gap_without_the_coupling_eV": 3.47, "r²SCAN_gap_with_the_coupling_eV": 3.47, "valence_top_at": "near k = (0.02, 0.48, 0)", "conduction_bottom_at": "zone-boundary point k = (1, 0, 0)", "valence_spin_splitting_meV": 0, "valence_spin_splitting_coefficient_α_eV_Å": 0, "conduction_spin_splitting_meV": 0, "conduction_spin_splitting_coefficient_α_eV_Å": 0}, "ground_state": {"method": "r²SCAN", "program": "dft", "energy_above_hull_meV_per_atom": 29, "magnetic_order": "none"}, "notes_on_the_results": {"notes": ["Without the coupling, neither edge is a threefold level that lies clear of the other bands, so no split-off energy is given."]}, "run_times": {"this_property": ["r²SCAN+SOC single point with band energies (32 atoms, 24 k-points, with a search for the band edges over many further k-points): 33 s on 16 vCPUs (AMD EPYC)."]}}